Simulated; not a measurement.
{"material": "ZrO2 with La on 3.12% of the cation sites, Sc on 3.12% of the cation sites and compensating vacancies on 1.56% of the O sites, stress-free", "wanted": "its permittivity, stiffness and piezoelectric constants", "series": ["ZrO2 with 1 La on cation sites, 1 X on cation sites and 1 anion vacancy, in a cell of 32 formula units, stress-free: the element X changes", "Fluorite oxides with 1 La on cation sites, 1 Sc on cation sites and 1 anion vacancy, in a cell of 32 formula units, stress-free: the host changes", "ZrO2 with 1 X on cation sites, 1 Sc on cation sites and 1 anion vacancy, in a cell of 32 formula units, stress-free: the element X changes", "ZrO2 with n La on cation sites, n Sc on cation sites and n anion vacancies, in a cell of 32 formula units, stress-free: the number n changes"], "method": "Plane-wave PAW DFT in our DFT code, at 0 K, in a neutral periodic cell of 32 formula units, Zr30LaScO63, with a smooth cutoff centred at 570 eV (510 in HSE06). Structures were searched with the learned potential PET-MAD, and relaxed on the forces of r²SCAN+rVV10. The cations are in one fixed quasi-random arrangement. Vacancies and guest anions are on the lowest sites that a search of each stress-free phase found. The search for the tetragonal phase leans against forms in which Hf and Zr lose their eighth bond, so such a form can lie lower. The cell's edges are relaxed and its angles held, but for the monoclinic one. Values in r²SCAN, PBEsol, LDA and HSE06 are each relaxed again in that functional, on its own lattice. Gaps are between the last filled and the first empty level on four k-points that include Γ, after a search for lower electronic states. Optical permittivities and Born charges are by perturbation theory, on k-points that our DFT code refines. The ions' harmonic response, the stiffness and the Berry phases are by finite differences on the k-point (¼, ¼, ¼), and in HSE06 on those four points.", "definitions": "Permittivities are relative and at fixed strain, stiffnesses are at fixed field, and piezoelectric constants are the proper ones. All are those of one domain, with no part from moving walls, hopping defects or a change of phase. Axes 1, 2 and 3 are x, y and z, which lie along or near each cell's a, b and c. In the polar phase a is the long axis, and c points along the polarisation as counted from the fluorite structure. The tetragonal phase has a cell like the fluorite's, and its fourfold axis is that of its largest shift, which is usually a. d33f is along c, with the plane across it clamped. A mean is a third of the trace. The effective polar frequency is that at which one vibration with all the Born charges' strength would give the ions' part of the permittivity. The shifts are means along axis 3, for a field or a strain along it, and linearity is tested only there. Coordinations are Hoppe's effective ones.", "known_errors": ["Mean errors of r²SCAN+rVV10 against measurements at room temperature, with marks that were set beforehand: monoclinic and polar fluorites' static permittivity, 17% on 4 values (mark 25%); bulk yttria-stabilised zirconia's static permittivity, 21% on 4 values (mark 20%) and 44% on 1 change with doping, which misses; doped tetragonal and cubic films' static permittivity, 41% on 6 values (mark 25%), which misses; yttria-stabilised zirconia's optical permittivity, 9% on 1 value (mark 10%).", "For HfO2 and its alloys alone, the sizes were off by these amounts: static permittivity −31 to +145% (8 values).", "For ZrO2 and its alloys alone, the sizes were off by these amounts: static permittivity −11 to +27% (6 values); optical permittivity +9% (1 value).", "Laboratories differ by up to about half on these permittivities. Stiffnesses, piezoelectric constants, strained films and uncompensated vacancies weren't checked against measurements.", "Against denser k-meshes, in one or two doped cells, the semilocal permittivities, stiffnesses and e33 moved by 0.2% at most, and the shears' e by under 2%, but the one k-point splits tetragonal HfO2's two equal principal values by up to 6%.", "In 16 polar cells VASP, along our DFT code's patterns of shifts, differed on average by 2.9% in the ions' part of ε33, 3.7% in e33 and 0.6% in C33.", "In 3 doped hafnias, the standard deviation between two or three quasi-random arrangements was 0 to 2% in the monoclinic phase's mean static permittivity, 1 to 5% in the polar one's, 18 to 39% in the tetragonal one's and 7 to 43% in e33.", "In 5 doped zirconias, the standard deviation between two or three quasi-random arrangements was 0 to 1% in the monoclinic phase's mean static permittivity, 1 to 10% in the polar one's, 2 to 7% in the tetragonal one's and 3 to 32% in e33."], "doubts": ["Some of these results are doubtful; see the notes after them."], "phases": {"polar orthorhombic (Pca2₁)": {"mean_static_permittivity": {"r²SCAN+rVV10": 25.5, "r²SCAN": 26.4, "PBEsol": 26.9, "LDA": 25.1, "HSE06": 25.4}, "static_permittivity_11_22_33": {"r²SCAN+rVV10": [22.0, 26.3, 28.2], "r²SCAN": [22.5, 27.5, 29.1], "PBEsol": [23.2, 28.3, 29.1], "LDA": [21.7, 26.3, 27.4], "HSE06": [21.7, 26.4, 28.0]}, "mean_optical_permittivity": {"r²SCAN+rVV10": 5.02, "r²SCAN": 5.0, "PBEsol": 5.48, "LDA": 5.46, "HSE06": 4.64}, "e33_C_per_m2": {"r²SCAN+rVV10": -1.65, "r²SCAN": -1.45, "PBEsol": -1.54, "LDA": -1.79, "HSE06": -1.37}, "e31_C_per_m2": {"r²SCAN+rVV10": -1.52, "r²SCAN": -1.77, "PBEsol": -1.39, "LDA": -1.03, "HSE06": -1.84}, "e32_C_per_m2": {"r²SCAN+rVV10": -2.02, "r²SCAN": -1.99, "PBEsol": -1.89, "LDA": -1.85, "HSE06": -1.88}, "e15_C_per_m2": {"r²SCAN+rVV10": -0.24, "r²SCAN": -0.3, "PBEsol": -0.24, "LDA": -0.15, "HSE06": -0.33}, "e24_C_per_m2": {"r²SCAN+rVV10": 0.65, "r²SCAN": 0.65, "PBEsol": 0.7, "LDA": 0.71, "HSE06": 0.56}, "d33_pm_per_V": {"r²SCAN+rVV10": -2.7, "r²SCAN": -1.9, "PBEsol": -2.6, "LDA": -3.7, "HSE06": -1.6}, "d31_pm_per_V": {"r²SCAN+rVV10": -1.9, "r²SCAN": -3.2, "PBEsol": -1.7, "LDA": 0.1, "HSE06": -3.8}, "d32_pm_per_V": {"r²SCAN+rVV10": -4.0, "r²SCAN": -3.8, "PBEsol": -3.9, "LDA": -3.9, "HSE06": -3.2}, "d15_pm_per_V": {"r²SCAN+rVV10": -3.0, "r²SCAN": -4.0, "PBEsol": -3.1, "LDA": -1.7, "HSE06": -4.5}, "d24_pm_per_V": {"r²SCAN+rVV10": 7.7, "r²SCAN": 7.9, "PBEsol": 9.0, "LDA": 8.6, "HSE06": 6.7}, "d33f_pm_per_V": {"r²SCAN+rVV10": -4.6, "r²SCAN": -3.98, "PBEsol": -4.4, "LDA": -4.97, "HSE06": -3.61}, "C11_C22_C33_GPa": {"r²SCAN+rVV10": [359, 360, 359], "r²SCAN": [338, 361, 364], "PBEsol": [348, 351, 349], "LDA": [382, 367, 359], "HSE06": [335, 378, 379]}, "C23_C13_C12_GPa": {"r²SCAN+rVV10": [117, 108, 139], "r²SCAN": [118, 101, 129], "PBEsol": [117, 109, 138], "LDA": [123, 125, 157], "HSE06": [122, 98, 128]}, "C44_C55_C66_GPa": {"r²SCAN+rVV10": [84, 82, 113], "r²SCAN": [82, 76, 108], "PBEsol": [78, 76, 107], "LDA": [83, 85, 116], "HSE06": [84, 74, 108]}, "Hill_bulk_and_shear_moduli_GPa": {"r²SCAN+rVV10": [200, 102], "r²SCAN": [195, 99], "PBEsol": [197, 96], "LDA": [213, 102], "HSE06": [198, 101]}, "gap_eV": {"r²SCAN+rVV10": 3.8, "r²SCAN": 3.83, "PBEsol": 3.35, "LDA": 3.33, "HSE06": 4.92}, "lattice_constants_A": {"r²SCAN+rVV10": [5.278, 5.067, 5.105], "r²SCAN": [5.293, 5.079, 5.12], "PBEsol": [5.263, 5.057, 5.093], "LDA": [5.219, 5.022, 5.052], "HSE06": [5.276, 5.065, 5.106]}, "what_explains_them_in_r²SCAN+rVV10": {"volume_per_cation_site_A3": 34.13, "density_g_per_cm3": 5.974, "by_element": {"La": {"coordination": 6.3, "bond_A": 2.398, "bader_charge_e": 2.12, "mean_born_charge_e": 4.27, "shift_against_O_pm_per_MV_per_cm": 1.04, "shift_against_O_pm_per_percent_of_strain": -2.46}, "Zr": {"coordination": 6.6, "bond_A": 2.143, "bader_charge_e": 2.68, "mean_born_charge_e": 5.35, "shift_against_O_pm_per_MV_per_cm": 0.97, "shift_against_O_pm_per_percent_of_strain": -1.18}, "Sc": {"coordination": 6.7, "bond_A": 2.172, "bader_charge_e": 2.14, "mean_born_charge_e": 4.06, "shift_against_O_pm_per_MV_per_cm": 0.9, "shift_against_O_pm_per_percent_of_strain": -1.03}, "O": {"coordination": 3.4, "bond_A": 2.146, "bader_charge_e": -1.35, "mean_born_charge_e": -2.68}}, "anions'_mean_polar_shift_A": 0.28, "vacancies'_and_guest_anions'_sites": [{"what": "anion vacancy", "bonded_sites": ["La", "Zr", "Zr"], "nearest_dopant_A": 2.0}], "effective_polar_frequency_per_cm": 299, "ions'_part_of_the_permittivity_33": {"linear": 23.2, "between fields of ±1 MV/cm": 23.3}, "with_the_ions_clamped": {"e33_C_per_m2": 0.61, "C33_GPa": 411}, "ions'_part_of_e33_C_per_m2": {"linear": -2.26, "between strains of ±0.5%": -2.26}}}, "tetragonal (P4₂/nmc)": {"mean_static_permittivity": {"r²SCAN+rVV10": 46.1, "r²SCAN": 43.1, "PBEsol": 48.9, "LDA": 39.5, "HSE06": 36.7}, "static_permittivity's_principal_values": {"r²SCAN+rVV10": [20.4, 57.9, 60.1], "r²SCAN": [20.3, 51.4, 57.6], "PBEsol": [21.9, 61.1, 63.6], "LDA": [22.5, 46.3, 49.8], "HSE06": [20.2, 41.8, 47.9]}, "mean_optical_permittivity": {"r²SCAN+rVV10": 5.05, "r²SCAN": 5.0, "PBEsol": 5.52, "LDA": 5.54, "HSE06": 4.65}, "Hill_bulk_and_shear_moduli_GPa": {"r²SCAN+rVV10": [180, 64]}, "gap_eV": {"r²SCAN+rVV10": 4.44, "r²SCAN": 4.48, "PBEsol": 3.89, "LDA": 3.87, "HSE06": 5.66}, "lattice_constants_A": {"r²SCAN+rVV10": [5.197, 5.105, 5.102], "r²SCAN": [5.228, 5.12, 5.117], "PBEsol": [5.175, 5.092, 5.089], "LDA": [5.11, 5.052, 5.05], "HSE06": [5.21, 5.106, 5.105]}, "share_of_Hf_and_Zr_with_eight_bonds_of_those_that_vacancies_allow": {"r²SCAN+rVV10": 0.95, "r²SCAN": 0.76, "PBEsol": 0.95, "LDA": 0.99, "HSE06": 0.69}, "what_explains_them_in_r²SCAN+rVV10": {"volume_per_cation_site_A3": 33.84, "density_g_per_cm3": 6.024, "by_element": {"La": {"coordination": 7.7, "bond_A": 2.434, "bader_charge_e": 2.15, "mean_born_charge_e": 4.24, "shift_against_O_pm_per_MV_per_cm": 1.63}, "Zr": {"coordination": 6.7, "bond_A": 2.154, "bader_charge_e": 2.69, "mean_born_charge_e": 5.42, "shift_against_O_pm_per_MV_per_cm": 2.27}, "Sc": {"coordination": 6.1, "bond_A": 2.142, "bader_charge_e": 2.12, "mean_born_charge_e": 3.96, "shift_against_O_pm_per_MV_per_cm": 2.21}, "O": {"coordination": 3.4, "bond_A": 2.157, "bader_charge_e": -1.35, "mean_born_charge_e": -2.71}}, "largest_shear_stress_that_the_held_shape_leaves_GPa": 0.7, "anions'_mean_tetragonal_shift_along_a_b_c_A": [0.25, 0.03, 0.03], "vacancies'_and_guest_anions'_sites": [{"what": "anion vacancy", "bonded_sites": ["Sc", "Zr", "Zr", "Zr"], "nearest_dopant_A": 2.1}], "effective_polar_frequency_per_cm": 212, "ions'_part_of_the_permittivity_33": {"linear": 53.9, "between fields of ±1 MV/cm": 54.9}}}, "monoclinic (P2₁/c)": {"mean_static_permittivity": {"r²SCAN+rVV10": 20.1, "r²SCAN": 20.5, "PBEsol": 21.0, "LDA": 19.8, "HSE06": 19.7}, "static_permittivity's_principal_values": {"r²SCAN+rVV10": [16.8, 21.2, 22.3], "r²SCAN": [17.3, 21.6, 22.7], "PBEsol": [17.6, 22.0, 23.4], "LDA": [16.5, 20.7, 22.1], "HSE06": [16.9, 20.5, 21.7]}, "mean_optical_permittivity": {"r²SCAN+rVV10": 4.85, "r²SCAN": 4.82, "PBEsol": 5.26, "LDA": 5.26, "HSE06": 4.47}, "Hill_bulk_and_shear_moduli_GPa": {"r²SCAN+rVV10": [162, 88]}, "gap_eV": {"r²SCAN+rVV10": 3.87, "r²SCAN": 3.92, "PBEsol": 3.41, "LDA": 3.37, "HSE06": 5.04}, "lattice_constants_A": {"r²SCAN+rVV10": [5.301, 5.138, 5.242], "r²SCAN": [5.339, 5.164, 5.237], "PBEsol": [5.305, 5.14, 5.221], "LDA": [5.249, 5.096, 5.191], "HSE06": [5.332, 5.162, 5.211]}, "what_explains_them_in_r²SCAN+rVV10": {"angles_deg": [90.0, 90.0, 98.9], "volume_per_cation_site_A3": 35.26, "density_g_per_cm3": 5.781, "by_element": {"La": {"coordination": 5.8, "bond_A": 2.364, "bader_charge_e": 2.13, "mean_born_charge_e": 4.36, "shift_against_O_pm_per_MV_per_cm": 0.73}, "Zr": {"coordination": 6.6, "bond_A": 2.139, "bader_charge_e": 2.68, "mean_born_charge_e": 5.28, "shift_against_O_pm_per_MV_per_cm": 0.59}, "Sc": {"coordination": 6.6, "bond_A": 2.16, "bader_charge_e": 2.13, "mean_born_charge_e": 4.02, "shift_against_O_pm_per_MV_per_cm": 0.65}, "O": {"coordination": 3.4, "bond_A": 2.144, "bader_charge_e": -1.34, "mean_born_charge_e": -2.65}}, "largest_shear_stress_that_the_held_shape_leaves_GPa": 0.4, "vacancies'_and_guest_anions'_sites": [{"what": "anion vacancy", "bonded_sites": ["La", "Zr", "Zr"], "nearest_dopant_A": 2.1}], "effective_polar_frequency_per_cm": 340, "ions'_part_of_the_permittivity_33": {"linear": 16.2, "between fields of ±1 MV/cm": 16.2}}}}, "changes": {"from": "ZrO2, stress-free", "the polar phase's mean static permittivity": {"r²SCAN+rVV10": 0.5, "r²SCAN": 0.6, "PBEsol": 0.5, "LDA": 0.6, "HSE06": 0.6, "methods_agree_on_the_sign": "yes"}, "the polar phase's e33, in C/m²": {"r²SCAN+rVV10": 0.01, "r²SCAN": 0.03, "PBEsol": 0.02, "LDA": -0.01, "HSE06": 0.04, "methods_agree_on_the_sign": "too close to tell"}, "the polar phase's d33 with its plane clamped, in pm/V": {"r²SCAN+rVV10": -0.17, "r²SCAN": -0.08, "PBEsol": -0.11, "LDA": -0.21, "HSE06": -0.05, "methods_agree_on_the_sign": "too close to tell"}, "the tetragonal phase's mean static permittivity": {"r²SCAN+rVV10": -2.6, "r²SCAN": -13.7, "PBEsol": -2.6, "LDA": -0.7, "HSE06": -15.6, "methods_agree_on_the_sign": "yes"}, "the monoclinic phase's mean static permittivity": {"r²SCAN+rVV10": 0.3, "r²SCAN": 0.4, "PBEsol": 0.4, "LDA": 0.3, "HSE06": 0.5, "methods_agree_on_the_sign": "yes"}}, "r²SCAN+rVV10_structure_of_the_polar_phase": {"cell_A": [[10.555, 0.0, 0.0], [0.0, 10.133, 0.0], [0.0, 0.0, 10.209]], "fractional_positions": {"La": "0.9971 0.0090 0.9991", "Zr": "0.9831 0.9900 0.5006; 0.0114 0.7550 0.7514; 0.0140 0.7555 0.2497; 0.9822 0.4858 0.9967; 0.9798 0.4950 0.5051; 0.0122 0.2633 0.7446; 0.0100 0.2679 0.2696; 0.7638 0.9904 0.7464; 0.7636 0.9896 0.2495; 0.7370 0.7577 0.9989; 0.7344 0.7578 0.5002; 0.7645 0.4921 0.2495; 0.7302 0.2599 0.9979; 0.7295 0.2584 0.5022; 0.4835 0.9888 0.9998; 0.4828 0.9885 0.5015; 0.5186 0.7555 0.7511; 0.5156 0.7580 0.2508; 0.4904 0.4940 0.9985; 0.4846 0.4908 0.4997; 0.5170 0.2596 0.7483; 0.5149 0.2567 0.2506; 0.2638 0.9865 0.7530; 0.2640 0.9879 0.2553; 0.2363 0.7526 0.9998; 0.2325 0.7579 0.5014; 0.2650 0.4940 0.7463; 0.2652 0.4907 0.2479; 0.2531 0.2630 0.9888; 0.2356 0.2568 0.4986", "Sc": "0.7643 0.4915 0.7490", "O": "0.8642 0.8563 0.8713; 0.8826 0.8540 0.6234; 0.8656 0.8567 0.3759; 0.8791 0.8460 0.1282; 0.9330 0.5869 0.8232; 0.8162 0.5920 0.5691; 0.9321 0.5876 0.3219; 0.8154 0.5846 0.0691; 0.8696 0.3465 0.8775; 0.8803 0.3559 0.6243; 0.8640 0.3559 0.3787; 0.8876 0.3504 0.1282; 0.9270 0.0921 0.7914; 0.8115 0.0856 0.5557; 0.9386 0.0864 0.3038; 0.8055 0.0953 0.0723; 0.6139 0.8958 0.8752; 0.6318 0.8925 0.6236; 0.6140 0.8934 0.3744; 0.6332 0.8936 0.1241; 0.6811 0.6594 0.8215; 0.5644 0.6599 0.5675; 0.6827 0.6586 0.3193; 0.5666 0.6601 0.0716; 0.6144 0.3916 0.8750; 0.6301 0.3935 0.6245; 0.6149 0.3933 0.3743; 0.6352 0.3925 0.1252; 0.6778 0.1567 0.8193; 0.5642 0.1566 0.5716; 0.6812 0.1593 0.3193; 0.5556 0.1596 0.0696; 0.3675 0.8547 0.8762; 0.3814 0.8561 0.6273; 0.3658 0.8531 0.3771; 0.3860 0.8574 0.1259; 0.4317 0.5917 0.8208; 0.3166 0.5902 0.5691; 0.4314 0.5876 0.3165; 0.3156 0.5836 0.0685; 0.3703 0.3600 0.8681; 0.3828 0.3544 0.6209; 0.3639 0.3549 0.3707; 0.3888 0.3571 0.1209; 0.4207 0.0981 0.8290; 0.3137 0.0904 0.5749; 0.4298 0.0898 0.3228; 0.2928 0.0878 0.0734; 0.1232 0.8800 0.8703; 0.1307 0.8958 0.6241; 0.1145 0.8913 0.3763; 0.1416 0.8777 0.1318; 0.1815 0.6537 0.8210; 0.0670 0.6588 0.5734; 0.1839 0.6559 0.3236; 0.0711 0.6438 0.0771; 0.1217 0.3919 0.8748; 0.1336 0.3922 0.6245; 0.1164 0.3994 0.3772; 0.1321 0.3539 0.1229; 0.1650 0.1469 0.8409; 0.0634 0.1639 0.5611; 0.1785 0.1575 0.3194"}}, "notes_on_the_results": {"doubts": ["In r²SCAN and HSE06 the tetragonal cell has distorted with the cell's own period, and only 69 to 76% of the Hf and Zr that could have eight bonds keep them. That can halve its permittivity. The other methods are in a less distorted form."]}, "run_times": ["one phase's search with PET-MAD, and its r²SCAN+rVV10 relaxations in our DFT code, 6 runs (95 atoms): 467 to 2,065 s each on 8 vCPUs (AMD EPYC, Intel Xeon).", "r²SCAN+rVV10 relaxations and responses to fields and strains, for 3 phases, in our DFT code (95 atoms): 2,064 s on 16 vCPUs (AMD EPYC).", "the phases relaxed again in r²SCAN, in our DFT code, with steps from PET-MAD (95 atoms): 699 s on 8 vCPUs (Intel Xeon).", "r²SCAN relaxations and responses to fields and strains, for 3 phases, in our DFT code (95 atoms): 1,659 s on 16 vCPUs (AMD EPYC).", "the phases relaxed again in PBEsol, in our DFT code, with steps from PET-MAD (95 atoms): 303 s on 8 vCPUs (Intel Xeon).", "PBEsol relaxations and responses to fields and strains, for 3 phases, in our DFT code (95 atoms): 1,609 s on 16 vCPUs (AMD EPYC).", "the phases relaxed again in LDA, in our DFT code, with steps from PET-MAD (95 atoms): 319 s on 8 vCPUs (Intel Xeon).", "LDA relaxations and responses to fields and strains, for 3 phases, in our DFT code (95 atoms): 1,520 s on 16 vCPUs (Intel Xeon).", "HSE06 relaxations and responses to fields and strains, for 3 phases, in our DFT code (95 atoms): 14,171 s on 16 vCPUs (AMD EPYC)."]}